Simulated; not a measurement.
{"formula": "Rb3AgMn2Br9", "space_group": "P-3m1", "property": "electric field gradients and quadrupole couplings", "method": {"name": "r²SCAN+U+rVV10 (U = 1.7 eV on Mn)", "program": "dft", "known_error": "In our tests on 74 crystals, none a known magnet or with a U, 83 quadrupole couplings lay typically 10% from the measured ones, but small ones can be far off, and in four salts with nearly degenerate d orbitals Fe's Mössbauer splittings were mostly 1.6 to 3 times too large."}, "notes": ["The gradients are for atoms at rest. Vzz is the tensor's principal value of largest size. A coupling is the size of eQVzz/h, for the isotope's tabulated quadrupole moment Q (Stone, IAEA, INDC(NDS)-0833, 2021). A site's number counts its element's sites in the structure's order.", "The gradients are those of the magnetic state, whose order, uneven filling of the orbitals or slight distortion can give a site a gradient or an asymmetry that the structure's symmetry forbids. Where it makes a site's atoms differ, the largest is given. An NQR line leaves out the hyperfine field of that order, which would split it.", "The remaining notes are on the crystal's structure and ground state.", "r²SCAN+U+rVV10 can choose the wrong magnetic order, or give one to a crystal that really has none."], "caution": "Some of these results are doubtful; see the notes after them.", "values": {"sites": {"Rb1": {"Vzz_1e21_V_per_m2": -0.32, "asymmetry": 0.0, "isotope": "87Rb", "quadrupole_coupling_size_MHz": 1.04, "highest_NQR_line_MHz": 0.521}, "Rb2": {"Vzz_1e21_V_per_m2": 0.19, "asymmetry": 0.0, "isotope": "87Rb", "quadrupole_coupling_size_MHz": 0.607, "highest_NQR_line_MHz": 0.303}, "Ag": {"Vzz_1e21_V_per_m2": -0.07, "asymmetry": 0.0}, "Mn": {"Vzz_1e21_V_per_m2": 0.09, "asymmetry": 0.0, "isotope": "55Mn", "quadrupole_coupling_size_MHz": 0.757, "highest_NQR_line_MHz": 0.227}, "Br1": {"Vzz_1e21_V_per_m2": 27.1, "asymmetry": 0.0, "Vzz_axis": "towards a neighbouring Mn", "isotope": "79Br", "quadrupole_coupling_size_MHz": 202, "highest_NQR_line_MHz": 101}, "Br2": {"Vzz_1e21_V_per_m2": 30.2, "asymmetry": 0.0, "Vzz_axis": "along its bonds to Ag and Mn", "isotope": "79Br", "quadrupole_coupling_size_MHz": 225, "highest_NQR_line_MHz": 113}}}, "structure": {"cell": {"a": 7.515, "c": 9.222}, "sites": [["Rb", "1a", 0, 0, 0], ["Rb", "2d", "1/3", "2/3", 0.3386], ["Ag", "1b", 0, 0, 0.5], ["Mn", "2d", "1/3", "2/3", 0.8323], ["Br", "3e", 0.5, 0, 0], ["Br", "6i", 0.1698, 0.8302, 0.6726]], "relaxed_in": "r²SCAN+U+rVV10 (U = 1.7 eV on Mn)", "starting_structure": "a calculated one from the Alexandria database"}, "ground_state": {"method": "r²SCAN+U+rVV10", "program": "dft", "energy_above_hull_meV_per_atom": 18, "magnetic_order": "ferromagnetic"}, "notes_on_the_results": {"notes": ["By Löwdin's projections, Br1's p orbital along the axis of Vzz holds 1.75 electrons, and the two across it 1.95 each on average; Br2's p orbital along the axis of Vzz holds 1.71 electrons, and the two across it 1.95 each on average. These counts move charge from anions to cations, so they compare only between sites with like neighbours, and to about 0.03 electron. In our tests such counts followed large changes of a gradient, but not always those of about 10%.", "At Rb1, Rb2, Ag and Mn, a coarser mesh of k-points may change the gradient by up to a quarter, or by 0.04 × 10²¹ V/m² where it is small.", "The remaining notes are on the crystal's structure and ground state.", "The Mn ions lie on a symmetry axis and, by a rough count from the net moment, may have their d level partly filled, and no run started from a Jahn–Teller distortion that alternates from ion to ion. So r²SCAN+U+rVV10 could have missed a gap that needs such a distortion, or an order of the orbitals or charges.", "The electrons with a U may settle in several states, and this is the lowest that a search found in this cell.", "The ground state's Fermi level lies about 0.6 eV below a gap of about 1.8 eV, with 1 hole between them for every 15 atoms.", "The crystal comes out as a metal with its U, which suits insulators: a U favours moments, and an order of charges or orbitals that would open a gap can be missed."]}, "run_times": {"this_property": ["r²SCAN+U+rVV10 single point with electric field gradients, 2 runs (15 atoms, spin-polarised): 89 s (288 k-points) and 90 s (525 k-points) on 16 vCPUs (Intel Xeon).", "r²SCAN+U+rVV10 single point (15 atoms, 288 k-points, spin-polarised): 83 s on 16 vCPUs (Intel Xeon).", "Together these used 70 vCPU-minutes."]}}